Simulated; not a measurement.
{"formula": "HoB12", "space_group": "Fm-3m", "property": "optical response and colour of a metal", "method": {"name": "r²SCAN", "program": "our DFT code", "known_error": "In our tests on 21 metals, its reflectance near 633 nm missed the measured one by 4 percentage points in the median, but by 19 to 28 in copper, TiN and AuAl₂, and in an earlier test by 38 in VN."}, "notes": ["The spectrum is that of independent particles, without local fields or spin–orbit coupling. The free electrons' damping isn't calculated, but taken as 0.1 eV. The transitions between bands are smeared by 0.1 eV, and their lifetimes, which would smooth peaks and dips, are left out.", "A reflectance is a flat surface's at normal incidence, and the colour is that of its mirror reflection in daylight. They and ε are means over polarisations. The film is free-standing and has that mean ε, and the sunlight is AM1.5G. The sphere is far smaller than the wavelength, and a value for a range is a mean over photon energy.", "The 4f electrons of Ho are held in the core, so every transition from or to them is missing.", "The lowest plasmon is taken as the first energy at which ε₁ rises through zero with an ε₂ under 2, or under 5 if that zero is sharp. The strongest peak of energy loss can lie far higher.", "The remaining notes are on the crystal's structure and ground state.", "Ho is calculated as trivalent, with its 4f electrons held in the core, so their moment and levels are left out. Its PAW file is pslibrary's, regenerated with an added f projector that was set by agreement with VASP."], "structure": {"cell": {"a": 7.475}, "sites": [["Ho", "4a", 0, 0, 0], ["B", "48i", 0.5, 0.169, 0.169]], "relaxed_in": "r²SCAN", "starting_structure": "a calculated one from the Materials Project"}, "values": {"unscreened_plasma_energy_of_free_electrons_eV": 5.42, "lowest_plasmon_eV": 1.56, "interband_onset_eV": null, "width_of_clear_window_above_plasmon_eV": 0.0, "reflectance_percent": {"450 nm": 37, "550 nm": 33, "633 nm": 28, "650 nm": 26}, "permittivity_at_633_nm": {"ε1": 8.1, "ε2": 5.2}, "interband_ε2": {"0.5 eV": 6.4, "0.75 eV": 6.2, "1 eV": 6.0, "1.25 eV": 2.4, "1.5 eV": 1.3, "2 eV": 5.4, "3 eV": 9.2, "5 eV": 6.8}, "colour_CIELAB": {"L*": 63, "a*": -2, "b*": -5, "C*": 6}, "sunlight_absorbed_by_an_opaque_piece_percent": 52, "daylight_through_a_10_nm_film_percent": 47, "absorption_of_a_small_sphere_in_water_um2_per_um3": {"400 to 700 nm": 11, "700 to 1350 nm": 17}, "mean_interband_ε2_from_800_to_2500_nm": 4.5}, "ground_state": {"method": "r²SCAN", "program": "our DFT code", "energy_above_hull_meV_per_atom": 0, "magnetic_order_without_4f_moments": "none"}, "notes_on_the_results": {"notes": ["With the transitions between bands, the lowest plasmon lies at 1.56 eV, where the mean ε₁ rises through zero and ε₂, with the free electrons' part, is 1.8.", "Up to 8 eV, the mean ε₂ of the transitions between bands has local peaks of 13 at 4.0 eV, 8.9 at 5.4 eV and 9.3 at 6.9 eV. It is already over 1 at 0.3 eV, the lowest energy that is looked at, so no onset is given. It is over 1 at the plasmon, so no clear window, in which it would stay under 1, opens there.", "Between 0.5 and 5 eV, a small sphere of it in water absorbs with its most prominent peak at 1.44 eV, where its cross-section for each volume is 61 μm² per μm³ and ε is −3.2 + 2.5i. The sphere's plasmon needs ε₁ near −3.5 and a small ε₂."]}, "run_times": {"this_property": ["Our DFT code, r²SCAN single point with independent-particle optics (13 atoms, 8×8×8 k-mesh, 44 empty bands): 74 s on 4 vCPUs (AMD EPYC)."]}}